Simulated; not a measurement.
{"formula": "CsPbBr3", "space_group": "Pnma", "property": "the elastic constants, and the bulk, shear and Young's moduli", "method": {"name": "small strains, starting from the crystal as relaxed in SCAN", "program": "VASP 6.6.1", "run_in": "SCAN", "as_run": ["VASP strained the relaxed crystal, in SCAN."], "in_general": "The cell is strained slightly along each independent direction, its atoms are relaxed, and the elastic constants are read from the stresses, in the ground state's own method and magnetic order. The moduli are Hill's means for a dense polycrystal at 0 K. They say how a perfect crystal gives at first, and nothing of when it yields or breaks. Our DFT code, VASP or ABINIT gives the forces and stresses, and our own scripts fit the constants to them. Outside our DFT code they also relax the atoms, and they correct VASP's stress for its cutoff."}, "notes": ["VASP strained the relaxed crystal, in SCAN."], "caution": "Some of these results are doubtful; see the notes after them.", "values": {"bulk_modulus_in_GPa": null, "shear_modulus_in_GPa": null, "Young's_modulus_in_GPa": null}, "structure": {"cell": {"a": 8.423, "b": 11.766, "c": 8.076}, "sites": [["Cs", "4c", 0.0637, 0.25, 0.4805], ["Pb", "4a", 0, 0, 0], ["Br", "4c", 0.4935, 0.25, 0.5677], ["Br", "8d", 0.2019, 0.5353, 0.698]], "relaxed_in": "SCAN", "starting_structure": "a measured one from the Crystallography Open Database"}, "notes_on_the_results": {"notes": ["Stiffness: no reliable result. Two cells with opposite strains lie on average 0.05 meV per atom lower than they would if their stress were linear in the strain, so the stresses give no reliable elastic constants. That happens where the atoms are about to shift off their places, and any strain of that kind tips them.", "A linear fit to the stresses all the same gives, in GPa, C₁₁ = 28.9, C₁₂ = 13.0, C₁₃ = 18.3, C₂₂ = 37.8, C₂₃ = 14.7, C₃₃ = 19.7, C₄₄ = 6.0, C₅₅ = 12.7, C₆₆ = 6.9 (atoms relaxed under strains of about 1%, x along a and y in the plane of a and b). Hill's mean of those gives a bulk modulus of 19.2 GPa and a shear modulus of 6.7 GPa. These numbers may be far off, and don't count as results."]}, "run_times": {"this_calculation": ["The learned potential PET-OMat, finite-difference Hessian to precondition DFT's relaxation, 7 runs (20 atoms): 7 to 10 s each on 4 vCPUs (Intel Xeon), summing to 62 s.", "VASP, SCAN relaxation in a fixed cell for the elastic constants, 7 runs (20 atoms, 24 k-points): from 8.0 min (2 steps) to 20 min (5 steps) on 16 vCPUs, summing to 92 min.", "Together these used 25 vCPU-hours."]}}